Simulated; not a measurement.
{"formula": "Rb2KCu2Cl7", "space_group": "I4/mmm", "property": "relaxed structure and formation energy", "method": {"name": "r²SCAN+U+rVV10 (U = 3 eV on Cu)", "program": "dft", "known_error": "On oxides, oxysalts and halides of mono- and divalent Cu in our tests, each left out of the fit of its elements' energies, it missed measured formation enthalpies by 0.02 eV per atom on average. Its competing phases and elements may have used any of our builds. Put on one zero, their energies agreed within 0.13 meV per atom in nine of ten, but about one magnetic run in fifty ended in another state."}, "notes": ["A learned potential took the relaxation's first steps, and DFT finished it. No distortion of lower symmetry was looked for, except any that an order of spins or orbitals brings, so the crystal may be unstable against one.", "The hull is built from a list of measured and predicted phases of these elements, in the same method. Most of those were relaxed by a learned potential and then loosely by DFT, which in a few left the potential's cell as it was.", "The energies of the metals with a U, and of O₂, F₂ and Cl₂, each have a shift that is fitted to measured formation enthalpies.", "The states at the Fermi level are averaged over about 0.1 eV.", "A label such as Cl1 counts that element's sites, in the structure's order.", "The formation energy is relative to bcc Rb, bcc K, Cu's fitted energy and Cl₂'s fitted energy.", "Our list of phases has no other structure of this formula, so none was compared.", "r²SCAN+U+rVV10 can choose the wrong magnetic order, or give one to a crystal that really has none."], "caution": "Some of these results are doubtful; see the notes after them.", "values": {"formation_energy_eV_per_atom": -1.49, "energy_above_hull_meV_per_atom": 37, "band_gap_eV": 0.0, "states_at_fermi_level_per_eV_per_atom": 0.15, "unenhanced_sommerfeld_coefficient_mJ_per_K2_per_mol_of_atoms": 0.34, "density_g_per_cm3": 3.27, "volume_Å3_per_atom": 24.78, "magnetic_order": "antiferromagnetic", "kind_of_order_is_decided_in_this_method": true, "net_moment_μB_per_formula_unit": 0.0, "dimensions_of_bonding": 3, "is_polar": false, "nearest_neighbours_Å": {"Cu–Cl": 2.32, "Rb–Cl": 3.26, "K–Cl": 3.32}, "neighbours": {"Rb": "9 Cl (1 at 3.26, 4 at 3.28 and 4 at 3.47 Å)", "K": "12 Cl (8 at 3.32 and 4 at 3.47 Å) [KCl₁₂ cuboctahedron]", "Cu": "6 Cl (1 at 2.32, 1 at 2.35 and 4 at 2.45 Å) [CuCl₆ octahedron]", "Cl1": "2 Cu at 2.35 Å (180° apart) and 4 K at 3.47 Å", "Cl2": "1 Cu at 2.32 Å and 5 Rb (1 at 3.26 and 4 at 3.47 Å)", "Cl3": "2 Cu at 2.45 Å (175° apart), 2 Rb at 3.28 Å and 2 K at 3.32 Å"}, "lowest_mixture_of_other_formulas": [{"formula": "Rb3Cu2Cl7", "space_group": "Ccce", "share_of_atoms": 0.667, "formation_energy_eV_per_atom": -1.533, "structure_is_from": "the Materials Project"}, {"formula": "KCuCl3", "space_group": "P2_1/c", "share_of_atoms": 0.278, "formation_energy_eV_per_atom": -1.373, "structure_is_from": "the Materials Project"}, {"formula": "KCl", "space_group": "Fm-3m", "share_of_atoms": 0.056, "formation_energy_eV_per_atom": -2.232, "structure_is_from": "the Materials Project"}], "energy_above_that_mixture_meV_per_atom": 37}, "structure": {"cell": {"a": 4.902, "c": 24.744}, "sites": [["Rb", "4e", 0, 0, 0.1792], ["K", "2a", 0, 0, 0], ["Cu", "4e", 0, 0, 0.4049], ["Cl", "2b", 0, 0, 0.5], ["Cl", "4e", 0, 0, 0.311], ["Cl", "8g", 0, 0.5, 0.0908]], "relaxed_in": "r²SCAN+U+rVV10 (U = 3 eV on Cu)", "before_relaxation": {"source": "a calculated one from the Alexandria database", "space_group": "I4/mmm", "cell": {"a": 4.93, "c": 25.579}, "sites": [["Rb", "4e", 0, 0, 0.1801], ["K", "2a", 0, 0, 0], ["Cu", "4e", 0, 0, 0.4061], ["Cl", "2b", 0, 0, 0.5], ["Cl", "4e", 0, 0, 0.3122], ["Cl", "8g", 0, 0.5, 0.0902]]}}, "notes_on_the_results": {"notes": ["Through its 6 Cl, Cu shares corners with 5 Cu (Cu–Cl–Cu 175 to 180°). That count leaves out Rb and K.", "Occupations of the d shells' natural orbitals, out of 1 for each spin, with U = 3 eV on Cu: Cu, majority 1.00 × 3, 0.99, 0.98 and minority 1.00 × 3, 0.90, 0.65.", "The electrons with a U may settle in several states, and this is the lowest that a search found in this cell.", "The crystal comes out as a metal with its U, which suits insulators: a U favours moments, and an order of charges or orbitals that would open a gap can be missed."]}, "run_times": {"relaxation_and_ground_state": ["The learned potential PET-MAD, first guess at the structure, which DFT may not use (12 atoms): 14 s on 4 vCPUs (AMD EPYC).", "r²SCAN+U+rVV10 single point, 10 runs (12 atoms): from 11 s (128 k-points, light settings) to 65 s (49 k-points, spin-polarised) on 4 vCPUs (Intel Xeon), summing to 4.5 min.", "r²SCAN+U+rVV10 single point, 8 runs: from 10 s (12 atoms, 324 k-points) to 34 s (24 atoms, 100 k-points, spin-polarised, light settings) on 16 vCPUs (Intel Xeon), summing to 2.9 min.", "r²SCAN+U+rVV10 relaxation, 3 runs (12 atoms, 128 k-points, spin-polarised): from 14 s (5 steps) to 71 s (10 steps) on 16 vCPUs (Intel Xeon), summing to 1.9 min.", "r²SCAN+U+rVV10 search for the lowest filling of the orbitals, 2 runs (12 atoms, 9 k-points, spin-polarised, light settings): 95 s to 1.9 min each on 4 vCPUs (Intel Xeon).", "r²SCAN+U+rVV10 single point with band energies (12 atoms, 288 k-points, bands at 87 k-points, spin-polarised): 52 s on 16 vCPUs (Intel Xeon).", "Together these used 2.1 vCPU-hours."]}}